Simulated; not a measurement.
{"formula": "K2ThSeS2", "space_group": "C2/m", "property": "orbital make-up of the electronic states", "method": {"name": "r²SCAN+rVV10, with Löwdin's projections of the states", "program": "our DFT code", "known_error": "In our tests on 61 crystals, our DFT code and VASP agreed within 0.05 eV on a centre and 1 point on a share nine times in ten, but another choice of orbitals often changes a share by 10 to 60% of itself, and typically moves a centre by 0.1 eV, or by 0.3 for an early metal's d and 0.7 for a metal's p."}, "notes": ["Our DFT code projects the states on free atoms' orbitals, made orthogonal by Löwdin's method, and our own script averages over energy, so counts and shares are approximate.", "A shell's centre is the mean energy of the middle 80% of its filled states, over all its element's atoms, and its marks are the means around their 10% and 90% points. Its count includes its share of the bonds, so a formally empty shell has one too.", "Energies are from the valence-band top, and states are counted down to −12 eV, or −17 for K 3p, Th 6d, Se 4p and S 3p. A shell may have gaps between its marks, so its centre is a mean and needn't be a level. Weight in a distant band can pull a mark far out, and the centre too.", "The shares of the highest filled and the lowest empty state are means over any states that are degenerate with them. Those within 0.3 eV can differ, since a flatter band nearby can outweigh that state.", "In reality the 5f states of Th are much changed by spin–orbit coupling and by correlation, which are left out, so their figures are only a rough guide.", "The rest of the states lies in shells that aren't named, such as most elements' outer s, or in no orbital, as between the atoms. Most metals' empty p shells aren't projected on, so their neighbours' counts and shares take in part of that weight.", "The d shell of Th is wide enough to take in part of the neighbours' states, so its weight in the filled states can be too high.", "The f shell of Th is empty in the free atom, so its count is mixed in from other states, and its weight in the filled states depends much on the projection.", "r²SCAN puts the empty f levels of Th too low, so their share of the lowest empty states can be too high.", "These states are calculated without spin–orbit coupling, which would split Se 4p, Th 5f and Th 6d.", "The remaining notes are on the crystal's structure and ground state.", "The gap in r²SCAN+rVV10 is typically 20 to 30% too narrow, by our tests."], "values": {"filled_shells": {"K 3p": {"electrons_per_atom": 6.0, "centre_eV": -12.47, "lower_mark_eV": -12.7, "upper_mark_eV": -12.0}, "Th 6d": {"electrons_per_atom": 2.3, "centre_eV": null, "lower_mark_eV": null, "upper_mark_eV": -0.9}, "Th 5f": {"electrons_per_atom": 0.6, "centre_eV": -0.61, "lower_mark_eV": -3.6, "upper_mark_eV": -0.2}, "Se 4p": {"electrons_per_atom": 4.9, "centre_eV": -0.79, "lower_mark_eV": -2.0, "upper_mark_eV": -0.1}, "S 3p": {"electrons_per_atom": 4.9, "centre_eV": -1.12, "lower_mark_eV": -2.1, "upper_mark_eV": -0.3}}, "shares_within_0.3_eV_of_the_valence_band_top_percent": {"Se 4p": 55, "S 3p": 34, "Th 5f": 6, "Th 6d": 1, "the rest": 3}, "shares_within_0.3_eV_of_the_conduction_band_bottom_percent": {"Th 6d": 55, "Th 5f": 21, "S 3p": 5, "Se 4p": 2, "the rest": 17}, "shares_of_the_highest_filled_state_percent": {"Se 4p": 64, "S 3p": 26, "Th 5f": 7, "the rest": 3}, "shares_of_the_lowest_empty_state_percent": {"Th 6d": 60, "Th 5f": 11, "Se 4p": 4, "S 3p": 2, "the rest": 23}}, "structure": {"cell": {"a": 7.461, "b": 12.997, "c": 7.827, "beta": 109.2}, "sites": [["K", "2a", 0, 0, 0], ["K", "2d", 0, 0.5, 0.5], ["K", "4g", 0, 0.3378, 0], ["Th", "4h", 0, 0.1721, 0.5], ["Se", "4i", 0.2124, 0, 0.7196], ["S", "8j", 0.2424, 0.1845, 0.291]], "relaxed_in": "r²SCAN+rVV10", "starting_structure": "a calculated one, made by putting other elements into a structure from the Materials Project or the Crystallography Open Database and relaxing it with the learned potential PET-OMat"}, "ground_state": {"method": "r²SCAN+rVV10", "program": "our DFT code", "energy_above_hull_meV_per_atom": 6, "magnetic_order": "none"}, "notes_on_the_results": {"notes": ["Part of Th 6d lies far down, among the s bands, which pull its lower mark down to −10.8 eV, and can pull its centre too, which comes out at −2.72 eV, so neither is given as a value.", "The highest energy at which K 3p holds most of the states is −12.10 eV, and the next band begins 0.70 eV above that."]}, "run_times": {"this_property": ["Our DFT code, r²SCAN+rVV10 single point with density of states (12 atoms, 4×4×4 k-mesh, 648-point k-mesh for the density of states): 64 s on 16 vCPUs (Intel Xeon)."]}}